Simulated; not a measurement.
{"formula": "Ba3SrLa2Te6", "space_group": "C2/m", "property": "Bader charges", "method": {"name": "r²SCAN+rVV10, with Bader's analysis of the density", "program": "our DFT code", "known_error": "In our tests on over 100 crystals, our DFT code's and VASP's mean charges of an element differed by 0.01 e in the median, and by about 0.3 e at most, in perchlorates, where our DFT code's match a calculation with all the electrons."}, "notes": ["A Bader charge is not an oxidation state: in a salt it's usually smaller, and in an alloy it also counts how the atoms share the space.", "Our own script averages the atoms' charges, and gives any maximum of the density on a bond between two like atoms of a non-metal or metalloid to those atoms.", "Electrons between the atoms, as in an electride, count as an atom's unless the density has a maximum there.", "The values leave out spin–orbit coupling."], "values": {"mean_charges_e": {"Ba": 1.31, "Sr": 1.44, "La": 1.64, "Te": -1.44}, "mean_basin_volumes_Å3": {"Ba": 29.4, "Sr": 20.6, "La": 25.1, "Te": 50.0}}, "structure": {"cell": {"a": 8.213, "b": 14.219, "c": 8.328, "beta": 109.16}, "sites": [["Ba", "2a", 0, 0, 0], ["Ba", "4g", 0, 0.3348, 0], ["Sr", "2d", 0, 0.5, 0.5], ["La", "4h", 0, 0.1669, 0.5], ["Te", "4i", 0.2395, 0, 0.73], ["Te", "8j", 0.2458, 0.3315, 0.7316]], "relaxed_in": "r²SCAN+rVV10", "starting_structure": "a calculated one from the Alexandria database"}, "ground_state": {"method": "r²SCAN+rVV10", "program": "our DFT code", "energy_above_hull_meV_per_atom": 28, "magnetic_order": "none"}, "run_times": {"this_property": ["Our DFT code, r²SCAN+rVV10 single point with Bader charges (12 atoms, 6×6×6 k-mesh): 40 s on 16 vCPUs (AMD EPYC)."]}}